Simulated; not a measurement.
{"formula": "BeSiN2", "space_group": "Pna2_1", "property": "relaxed structure and ground state", "method": {"name": "LAK", "program": "VASP 6.6.1", "in_general": "The crystal is relaxed with density functional theory in VASP, a plane-wave PAW code, using LAK, a meta-GGA functional, with spin. DFT starts from a learned potential's guess (PET-MAD or PET-OMat) where that lies near the starting structure, and from the starting structure too where the guess goes far. A few collinear magnetic orders are tried wherever a moment survives, and the relaxation keeps the starting symmetry unless such an order lowers it. All this is at 0 K, for perfectly ordered crystals, without zero-point energy, spin–orbit coupling, a Hubbard U or long-range dispersion forces. VASP gives the energies, forces and stresses, and our own optimiser moves the atoms and the cell, with the stress corrected for the finite cutoff."}, "values": {"volume_Å3_per_atom": 8.4, "density_g_per_cm3": 3.22, "formation_energy_eV_per_atom": -1.304, "band_gap_eV": 6.37, "least_direct_gap_eV": 6.52, "magnetic_order": "none"}, "structure": {"cell": {"a": 4.981, "b": 5.758, "c": 4.685}, "sites": [["Be", "4a", 0.0831, 0.1253, 0], ["Si", "4a", 0.0846, 0.625, -0.0002], ["N", "4a", 0.0855, 0.1289, 0.3805], ["N", "4a", 0.0782, 0.6215, 0.3733]], "relaxed_in": "LAK", "starting_structure": "a measured one from the Crystallography Open Database", "before_relaxation": {"space_group": "Pna2_1", "cell": {"a": 4.977, "b": 5.747, "c": 4.674}, "sites": [["Be", "4a", 0.083, 0.125, 0], ["Si", "4a", 0.083, 0.625, 0], ["N", "4a", 0.083, 0.125, 0.376], ["N", "4a", 0.083, 0.625, 0.376]]}}, "measured": ["Measured at an unlisted temperature: a = 4.977 Å, b = 5.747 Å and c = 4.674 Å (Eckerlin, Zeitschrift für anorganische und allgemeine Chemie 353, 225, 1967; COD 1535904). The relaxed volume is 0.5% larger. In the measured cell, the relaxed fractional coordinates put every atom within 0.04 Å of its measured place."], "notes_on_the_results": {"notes": ["Relaxed BeSiN₂: space group Pna2_1, 16 atoms in the primitive cell, 8.40 Å³ per atom, 3.22 g/cm³", "Neighbours: Be has 4 N (1 at 1.77, 2 at 1.78 and 1 at 1.79 Å) [BeN₄ tetrahedron]. Si has 4 N (3 at 1.74 and 1 at 1.75 Å) [SiN₄ tetrahedron]. N1 has 2 Si at 1.74 Å and 2 Be at 1.78 Å. N2 has 2 Si at 1.74 and 1.75 Å and 2 Be at 1.77 and 1.79 Å. The shortest Be–Si distance is 2.87 Å, Be–Be 2.87 Å and Si–Si 2.88 Å.", "Formation energy: −1.304 eV per atom, from hcp Be (space group P6_3/mmc), Si (space group Fd-3m) and N₂ molecules.", "Magnetism: no moments survive from a start with parallel spins.", "Band gap (LAK): 6.37 eV, indirect, from Γ to a point near k = (0, 0.35, 0). The least direct gap is 6.52 eV, at a point near k = (0, 0.28, 0). Here k is in the reciprocal axes of the conventional cell."]}, "run_times": {"this_calculation": ["VASP, LAK single point, 2 runs (16 atoms): 67 s (36 k-points, spin-polarised, light settings) and 72 s (150 k-points) on 4 vCPUs (Intel Xeon).", "The learned potential PET-OMat, finite-difference Hessian to precondition DFT's relaxation (16 atoms): 13 s on 4 vCPUs (Intel Xeon).", "VASP, LAK relaxation (16 atoms, 36 k-points, 3 steps): 1.8 min on 4 vCPUs (Intel Xeon).", "VASP, LAK single point with band energies (16 atoms, 72 k-points, bands at 133 k-points): 4.8 min on 4 vCPUs (Intel Xeon).", "Together these used 37 vCPU-minutes."]}}